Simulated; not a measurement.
{"material": "HfTe2", "space_group": "P-3m1 (164)", "method": "Plane-wave PAW DFT in our DFT code, on a perfect, fully ordered crystal, which may really be disordered, or stable only at another pressure or temperature. The main method, r²SCAN, relaxed it at 0 K within its space group, and searched its primitive cell for a lower electronic or magnetic state. Its Fermi surface is in r²SCAN, PBEsol, LAK (the meta-GGA of Lebeda, Aschebrock and Kümmel), HSE06 and r²SCAN with spin–orbit coupling, all from that structure and any moments, with no further search. Spin–orbit coupling is left out unless it's named. The interpolated bands were cut into sheets at a row of energies, for a thermal mean at 295 K, and Chambers's formula was summed over the electrons' semiclassical orbits on them, without magnetic breakdown. Except in any section on phonons, the scattering isn't calculated. Every state is assumed to have either the same mean free path λ or the same relaxation time, whose size then cancels from the weak-field Hall coefficient. The Hall tensors for assumed scattering in r²SCAN, PBEsol, LAK and r²SCAN with spin–orbit coupling, at 295 K, and any bands' parts of them, come instead from further runs, in which our own code summed the weak-field limit of Chambers's formula over the sheets' triangles, with no orbits. Those sheets were cut at the usual accuracy.", "definitions": "The Hall tensor R is that of E = (R B) × J, and is negative for electrons. Its mean is a third of its trace. The Hall density is 1/|eR|, from that mean, and counts the carriers only for a single round pocket. ρλ is the resistivity times an equal path, and its mean is that of the mean conductivity. The Hall mobility is the size of the mean R over the mean resistivity, so in an anisotropic metal it mixes directions. It's left out where the anisotropy is extreme, or puts it above the mobility for every choice of axes. The ballistic conductance is per area of the named plane. x lies along a, y in the plane of a and b, and z at right angles to both.", "tests": "Our tests, as shares of a Hall tensor's largest component (or of 0.5e-10 m³/C, if that is more), for assumed scattering: in the main method, finer meshes and sheets moved about 4,000 metals' tensors at 0 K by a median 0.3%, about one in 100 by over 10%, and the worst by 56%. Our own sum over the triangles stands in for the orbits where the usual sheets failed, where ρλ differs over tenfold between directions, or where the tensors at 0 and 295 K lie very far apart. In PBEsol, VASP with BoltzTraP2 repeated 131 cells of up to 8 atoms within a median 2.5% for equal paths and 5% for equal times, though a tenth were over about 20% off, and the worst 73%. The finer settings moved the mean transverse magnetoresistance at 100 T nm by a median 0.3% of itself and up to 20%, where it's over 0.001%. HSE06's k-mesh is twice as coarse as the others', and neither it nor the phonons' meshes were tested.", "lab_check": "Our Hall coefficients missed their lab check, which was fixed beforehand for equal paths. In 15 nonmagnetic compounds at room temperature, two of them silicides and none an aluminide, the main method's differed from the measured ones by a median 59%, with one sign wrong, and 5 of 14 elements' signs were wrong too. For equal times the compounds' differed by 57%, with no sign wrong. With the phonons' own scattering they differed by 39%, with no sign wrong, in the 14 that gave a value. Most of the measurements are of films or were read off figures, and three doubtful ones were left out. Other studies of three of our worst misses, which we looked for only afterwards, differ from those used by up to tenfold and lie nearer to ours, so these figures may overstate our errors up to twofold.", "series": ["The Hf–Te system: Hall coefficients", "Crystals in P-3m1 with 2 Te and 1 X in the primitive cell: Hall coefficients"], "doubts": ["Dispersion may matter to its structure, and was left out, so any weakly bound layers or chains may lie too far apart.", "Some of these results are doubtful; see the notes after them."], "with_the_phonons'_scattering": {"method": "The linearised Boltzmann equation was solved at 295 K, at each functional's own 0 K lattice and without spin–orbit coupling, with harmonic phonons and their couplings from density-functional perturbation theory. It leaves out thermal expansion, anharmonicity, defects and all other scattering. The mean free path is ρλ over the resistivity, averaged over three axes.", "doubts": ["Some of these results are doubtful; see the notes after them."], "by_method": {"r²SCAN": {"Hall_coefficient_1e-10_m3_C": {"field along a": 308.0, "field along c": 1040.0, "mean": 553.0}, "resistivity_uohm_cm": {"along a": 224.0, "along c": 2250.0, "mean": 320.0}, "mean_free_path_nm": 8.54, "Hall_mobility_cm2_V_s": 170.0, "cell_lengths_A": [4.009, 4.009, 7.011]}, "PBEsol": {"Hall_coefficient_1e-10_m3_C": {"field along a": 11.5, "field along c": 5.32, "mean": 9.42}, "resistivity_uohm_cm": {"along a": 51.9, "along c": 116.0, "mean": 63.6}, "mean_free_path_nm": 5.69, "Hall_mobility_cm2_V_s": 15.0, "cell_lengths_A": [3.876, 3.876, 6.635]}}, "no_result": {"RPBE": "Its harmonic phonons have imaginary modes, of up to 5.2i meV, beside which the scattering has no converged value."}, "the_resistivity's_lab_check": "This method missed its lab check. At room temperature the main method differed from the measured phonon-limited resistivities of 10 compounds by a factor of 1.6 on average (7 too low). Studies of one compound can differ by 70%. It differed from 16 less certain values, most of which include defects' resistance, by a factor of 1.9 on average (15 too low).", "notes_on_the_results": {"doubts": ["In r²SCAN the resistivity hadn't converged with the scattering's mesh.", "In r²SCAN and PBEsol the program warned that its phonons hadn't converged with their meshes."]}}, "Hall_coefficient_at_295_K_for_assumed_scattering_1e-10_m3_C": {"r²SCAN": {"equal_mean_free_paths": {"field along a": -421.0, "field along c": 280.0, "mean": -187.0}, "equal_relaxation_times": {"field along a": -100.0, "field along c": 569.0, "mean": 123.0}}, "PBEsol": {"equal_mean_free_paths": {"field along a": -114.0, "field along c": 20.2, "mean": -69.3}, "equal_relaxation_times": {"field along a": -49.2, "field along c": 81.9, "mean": -5.47}}, "LAK": {"equal_mean_free_paths": {"field along a": -658.0, "field along c": 601.0, "mean": -238.0}, "equal_relaxation_times": {"field along a": -169.0, "field along c": 1050.0, "mean": 238.0}}, "r²SCAN with spin–orbit coupling": {"equal_mean_free_paths": {"field along a": -153.0, "field along c": 12.8, "mean": -97.7}, "equal_relaxation_times": {"field along a": -52.2, "field along c": 116.0, "mean": 3.78}}}, "no_result": {"HSE06": "It has a gap, or at least no Fermi surface that could be resolved at 0 K."}, "its_mean_for_equal_paths": {"sign": "All 4 methods with a value have it negative, though they share that assumption.", "range_across_methods_1e-10_m3_C": 169.0, "as_percent_of_their_mean_size": 110.0, "equal_times_give_the_opposite_sign_in": ["r²SCAN", "LAK", "r²SCAN with spin–orbit coupling"]}, "by_band_in_r²SCAN_for_equal_paths": {"about": "The bands near the Fermi level, upwards in energy, but for those with next to no part. Two that a screw axis sticks together on a face of the zone count as one.", "bands": [{"percent_of_the_conductivity": 19.7, "part_of_the_mean_Hall_coefficient_1e-10_m3_C": 106.0}, {"percent_of_the_conductivity": 33.3, "part_of_the_mean_Hall_coefficient_1e-10_m3_C": 152.0}, {"percent_of_the_conductivity": 47.1, "part_of_the_mean_Hall_coefficient_1e-10_m3_C": -445.0}]}, "magnetoresistance": {"about": "The rise of the resistivity in a field, in % and to no finer than 0.001, for equal paths. It depends only on the field times the path. A mean is over fields and currents along x, y and z. These values have no lab check.", "transverse_mean": {"r²SCAN": {"100 T nm": 5.6, "1000 T nm": 220.0}, "PBEsol": {"100 T nm": 2.0, "1000 T nm": 88.0}, "LAK": {"100 T nm": 6.9, "1000 T nm": 270.0}, "r²SCAN with spin–orbit coupling": {"100 T nm": 2.4, "1000 T nm": 110.0}}, "longitudinal_mean": {"r²SCAN": {"100 T nm": 1.4, "1000 T nm": 21.0}, "PBEsol": {"100 T nm": 0.78, "1000 T nm": 16.0}, "LAK": {"100 T nm": 1.6, "1000 T nm": 22.0}, "r²SCAN with spin–orbit coupling": {"100 T nm": 0.75, "1000 T nm": 16.0}}, "in_r²SCAN_at_100_T_nm": {"field along x": {"current along x": 1.0, "current along y": 2.9, "current along z": 3.9}, "field along y": {"current along x": 2.8, "current along y": 1.1, "current along z": 4.0}, "field along z": {"current along x": 10.0, "current along y": 10.0, "current along z": 2.1}}}, "Fermi_surface": {"r²SCAN": {"rho_lambda_1e-16_ohm_m2": {"along a": 226.0, "along c": 1250.0, "mean": 311.0}, "mean_speed_1e5_m_s": 3.23, "ballistic_conductance_1e15_S_m2": {"(0001)": 0.0103, "(10-10)": 0.0291, "(11-20)": 0.0293, "(10-11)": 0.0268}}, "PBEsol": {"rho_lambda_1e-16_ohm_m2": {"along a": 53.3, "along c": 377.0, "mean": 74.7}, "mean_speed_1e5_m_s": 4.64, "ballistic_conductance_1e15_S_m2": {"(0001)": 0.0374, "(10-10)": 0.122, "(11-20)": 0.124, "(10-11)": 0.113}}, "LAK": {"rho_lambda_1e-16_ohm_m2": {"along a": 390.0, "along c": 2070.0, "mean": 534.0}, "mean_speed_1e5_m_s": 2.95, "ballistic_conductance_1e15_S_m2": {"(0001)": 0.00609, "(10-10)": 0.017, "(11-20)": 0.017, "(10-11)": 0.0156}}, "r²SCAN with spin–orbit coupling": {"rho_lambda_1e-16_ohm_m2": {"along a": 87.7, "along c": 455.0, "mean": 120.0}, "mean_speed_1e5_m_s": 4.31, "ballistic_conductance_1e15_S_m2": {"(0001)": 0.0271, "(10-10)": 0.075, "(11-20)": 0.0762, "(10-11)": 0.0694}}}, "at_0_K": {"Hall_coefficient_1e-10_m3_C": {"r²SCAN": {"equal_mean_free_paths": {"field along a": -741.0, "field along c": 261.0, "mean": -407.0}, "equal_relaxation_times": {"field along a": -138.0, "field along c": 939.0, "mean": 221.0}}, "PBEsol": {"equal_mean_free_paths": {"field along a": -116.0, "field along c": 20.9, "mean": -70.2}, "equal_relaxation_times": {"field along a": -53.8, "field along c": 85.5, "mean": -7.37}}, "LAK": {"equal_mean_free_paths": {"field along a": -3070.0, "field along c": 1080.0, "mean": -1690.0}, "equal_relaxation_times": {"field along a": -475.0, "field along c": 4070.0, "mean": 1040.0}}, "HSE06": "It has a gap, or at least no Fermi surface that could be resolved at 0 K.", "r²SCAN with spin–orbit coupling": {"equal_mean_free_paths": {"field along a": -164.0, "field along c": 8.85, "mean": -106.0}, "equal_relaxation_times": {"field along a": -71.5, "field along c": 123.0, "mean": -6.7}}}, "largest_change_of_a_component_with_finer_meshes_and_sheets_in_r²SCAN": {"equal_mean_free_paths": {"1e-10_m3_C": 5.7, "percent_of_the_largest_component": 0.8}, "equal_relaxation_times": {"1e-10_m3_C": 6.3, "percent_of_the_largest_component": 0.7}}}, "copper_calculated_likewise": {"Hall_coefficient_at_295_K_1e-10_m3_C": {"with_the_phonons'_scattering": {"r²SCAN": -0.399, "PBEsol": -0.389, "RPBE": -0.477}, "equal_mean_free_paths": {"r²SCAN": -0.357, "PBEsol": -0.358, "LAK": -0.35, "HSE06": -0.375}, "equal_relaxation_times": {"r²SCAN": -0.452, "PBEsol": -0.453, "LAK": -0.444, "HSE06": -0.472}}, "transverse_magnetoresistance_at_100_T_nm_percent": {"r²SCAN": 0.027, "PBEsol": 0.027, "LAK": 0.027, "HSE06": 0.028}}, "structure_in_r²SCAN": {"conventional_cell": {"lengths_A": [4.0086, 4.0086, 7.0115], "angles_deg": [90.0, 90.0, 120.0]}, "primitive_vectors_A": [[4.0086, 0.0, 0.0], [-2.0043, 3.4716, 0.0], [0.0, 0.0, 7.0115]], "fractional_sites": [["Hf", 0.0, 0.0, 0.0], ["Te", 0.3333, 0.6667, 0.2476], ["Te", 0.6667, 0.3333, 0.7524]]}, "notes_on_the_results": {"doubts": ["In r²SCAN and LAK its Fermi surface is small, so a slight shift of its bands or slight doping could change these values greatly.", "It has a gap, or nearly one, in HSE06, so it may be no metal. A hybrid's coarse mesh can open a false gap.", "Its lattice has imaginary harmonic phonons at 295 K in RPBE, of up to 5.2i meV. Whether the real crystal keeps this structure wasn't calculated. In RPBE the program warned that its phonons hadn't converged with their meshes.", "The mean Hall coefficient's sign depends on the scattering: r²SCAN's for equal paths is the opposite of that for equal times and the phonons' own scattering in r²SCAN and PBEsol, and so may be wrong.", "In r²SCAN its ρλ differs 5.5-fold between directions, so a polycrystal's Hall coefficient can lie far from this mean."]}, "run_times": ["r²SCAN relaxation of the crystal, with a search for lower electronic states, in our DFT code (3 atoms): 113 s on 32 vCPUs (Intel Xeon).", "r²SCAN Fermi sheets at 295 K, with their orbits in a magnetic field, in our DFT code (3 atoms): 40 s on 16 vCPUs (Intel Xeon).", "r²SCAN Fermi sheets at 0 K, with their orbits in a magnetic field, in our DFT code, 2 runs (3 atoms): 19 to 25 s each on 16 vCPUs (Intel Xeon).", "PBEsol Fermi sheets at 295 K, with their orbits in a magnetic field, in our DFT code (3 atoms): 35 s on 16 vCPUs (Intel Xeon).", "PBEsol Fermi sheets at 0 K, with their orbits in a magnetic field, in our DFT code (3 atoms): 16 s on 16 vCPUs (Intel Xeon).", "LAK Fermi sheets at 295 K, with their orbits in a magnetic field, in our DFT code (3 atoms): 42 s on 16 vCPUs (Intel Xeon).", "LAK Fermi sheets at 0 K, with their orbits in a magnetic field, in our DFT code (3 atoms): 19 s on 16 vCPUs (AMD EPYC 9755).", "HSE06 Fermi sheets at 295 K, with their orbits in a magnetic field, in our DFT code (3 atoms): 59 s on 16 vCPUs (Intel Xeon).", "HSE06 Fermi sheets at 0 K, with their orbits in a magnetic field, in our DFT code (3 atoms): 21 s on 16 vCPUs (AMD EPYC).", "r²SCAN with spin–orbit coupling Fermi sheets at 295 K, with their orbits in a magnetic field, in our DFT code (3 atoms): 48 s on 16 vCPUs (Intel Xeon).", "r²SCAN with spin–orbit coupling Fermi sheets at 0 K, with their orbits in a magnetic field, in our DFT code (3 atoms): 49 s on 16 vCPUs (Intel Xeon).", "r²SCAN phonons and their Hall coefficient, in our DFT code (3 atoms): 1,868 s on 32 vCPUs (AMD EPYC).", "PBEsol relaxation of the crystal, with a search for lower electronic states, in our DFT code (3 atoms): 67 s on 32 vCPUs (Intel Xeon).", "PBEsol phonons and their Hall coefficient, in our DFT code (3 atoms): 1,243 s on 32 vCPUs (Intel Xeon).", "RPBE relaxation of the crystal, with a search for lower electronic states, in our DFT code (3 atoms): 59 s on 32 vCPUs (Intel Xeon).", "RPBE phonons and their Hall coefficient, in our DFT code (3 atoms): 442 s on 32 vCPUs (AMD EPYC 9755).", "r²SCAN Fermi sheets at 295 K, for the sum over their triangles, in our DFT code (3 atoms): 24 s on 16 vCPUs (AMD EPYC).", "PBEsol Fermi sheets at 295 K, for the sum over their triangles, in our DFT code (3 atoms): 29 s on 16 vCPUs (Intel Xeon).", "LAK Fermi sheets at 295 K, for the sum over their triangles, in our DFT code (3 atoms): 53 s on 16 vCPUs (AMD EPYC).", "r²SCAN with spin–orbit coupling Fermi sheets at 295 K, for the sum over their triangles, in our DFT code (3 atoms): 310 s on 16 vCPUs (AMD EPYC)."]}